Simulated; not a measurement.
{"property": "formation energy and charge levels of a defect in a 2D semiconductor or insulator", "host": "monolayer MoSe₂ (2H)", "formula": "MoSe2", "defect": "Ta on a site of Mo beside O on a site of Se", "symbol": "Ta_Mo–O_Se", "series": ["Atoms on a site of Mo, beside O on a site of Se, in monolayer MoSe₂, with what is put in changing", "Monolayers with Ta on the site of a cation beside O on the site of an anion, with the host changing"], "method": "Plane-wave PAW DFT in our DFT code, on a free-standing monolayer that repeats only in its plane, with no symmetry and no vibrations. r²SCAN+rVV10 made 60 rough relaxations in a cell of 48 sites at one k-point, from different sites, remade bonds, random moves and net spins, and from the lowest neutral shapes among 120 relaxations in a learned potential. The search had no starts from the learned potential PET-MAD. In 3,051 other cases its starts gave a neutral form over 0.1 eV (4% of a typical gap) below the other first starts' in 1.0%, and such a form of another defect in 2.4%. That test covered only neutral states. r²SCAN+rVV10 relaxed the lowest few at each charge in the main cell of 108 sites at Γ, and HSE06, which has no dispersion here, relaxed the lowest few of those, and each charge's shape at the next. r²SCAN+rVV10 also tried HSE06's lowest. rev-vdW-DF2 relaxed only r²SCAN+rVV10's lowest, or failing that HSE06's. Each of these three functionals has its own lattice, which is held. Forces were brought under 0.025 eV/Å. The charges from −2 to +2 were tried. The screened hybrid is a single point on HSE06's structure. It is r²SCAN with a share of exact exchange that follows the sheet's calculated screening, from 6% at short range to 100% at long range. Spin–orbit coupling is only in the values that name it, which are single points with any moment along the normal. Each listed charge's lowest state in the main cell was tested by our DFT code's search for lower electronic states. A charged cell is corrected to a lone defect by our own form of the dielectric-slab correction (after Komsa and others, Phys. Rev. X 4, 031044), with r²SCAN+rVV10's static polarisabilities and the far atoms' potentials.", "lab_check_and_known_error": "This kind missed its lab check for levels, sites and ionisation energies, and passed it for the type of doping. The levels were measured by tunnelling in Mo and W dichalcogenides on substrates, while these sheets are free, and are themselves uncertain by 0.1 to 0.35 eV. With spin–orbit shifts added, HSE06's one-electron levels missed 21 measured depths by 0.30 eV on average (14% of the gap, against a mark of 10%), mostly by being shallower, and ordered 87% of clearly different pairs rightly. Its charge transition levels missed 12 by 0.29 eV (15%), the screened hybrid's by 0.27 (14%), and both ordered only 55% rightly. HSE06 had the measured type of doping in 24 of 26 cases, and the site, shape or spin in 10 of 14, some of them measured on thicker crystals, and two hosts' ionisation energies missed by 3% on average. Before doubtful measurements were set aside those were 25 of 29, 10 of 15 and, for three hosts, 6%. No formation energy was checked against a measurement. In r²SCAN+rVV10, and mostly in Mo and W dichalcogenides, a cell about twice as large moved formation energies and levels by 0.02 eV on average (under 1% of the mean energy or gap), though a shallow carrier's can move by 0.2. In that functional VASP repeated 49 formation energies to 0.02 eV on average (0.7% of their mean size), and 99 levels to under 0.01 eV (0.3% of the gap). In 59 cases from across this kind, a search with three times the starts found an HSE06 state that was over 0.1 eV lower (4% of a typical gap) at 10 of 195 charges, by up to 0.85 eV, though at none in a Mo or W dichalcogenide.", "definitions": "A defect counts as named while its guests stay near their sites and no other atom leaves its own by most of a bond. Other defects of the same atoms, such as swaps, weren't searched in full. Charge transition levels are thermodynamic, between the lowest shapes and spins found at each charge, and include the weakly screened energy of charging a sheet in vacuum. Of the band gaps, only the screened hybrid's and G₀W₀'s have that energy too, so a level just beyond another method's edge (a negative depth) can be inside a free sheet's gap. The screened hybrid's depths can be a few tenths of an eV too large, as its gap is mostly wider than G₀W₀'s and lacks spin–orbit coupling. A substrate or a dielectric would narrow the gap, and make donors and acceptors shallower. A carrier spreads over the cell if its mean weight on the outer half of the atoms is over 60% of that on all. A charge that is only such a carrier isn't counted, and a method that doesn't hold a charge has no value for its levels. A defect that is positive at mid-gap acts as a donor, and one that is negative as an acceptor, while a neutral one may still be a deep trap. There two charges are given where a level lies within 0.1 eV, and a neutral defect's spread carrier counts as given up. The screening length is 2π times the in-plane polarisability. One-electron levels are Kohn–Sham eigenvalues above that method's valence band, aligned by the far atoms with no charge correction. They're among the ten bands on either side of the last filled one, less those that spread over the cell. Without spin or spin–orbit coupling each holds two electrons. HSE06's solid reservoirs have r²SCAN+rVV10's cells, which are scaled to its own minimum unless they hold layers, chains or molecules. In a limit that is rich in one of the host's elements, the monolayer sets the other's, and no further compound is considered. A method in which the monolayer is unstable against its elements has no such limits. Heights count from the bent sheet, and nearest atoms are in Å from the defect's middle, with z along the normal. Moments are Hirshfeld's. A small v is a vacancy.", "notes": ["At the charge +2, r²SCAN+rVV10 didn't hold a further hole at the defect.", "At the charge -2, r²SCAN+rVV10 didn't hold a further electron at the defect.", "In the screened hybrid the charge +1 is stable over less than 0.15 eV, which is within the method's error."], "host_values": {"lattice_constants_Å": {"HSE06": [3.281], "r²SCAN+rVV10": [3.304], "rev-vdW-DF2": [3.304]}, "bonds_in_HSE06_Å": {"Mo–Se": [2.51]}, "band_gap_eV": {"HSE06": 1.98, "screened hybrid": 2.44, "r²SCAN+rVV10": 1.57, "rev-vdW-DF2": 1.49, "r²SCAN+rVV10 with spin–orbit coupling": 1.46, "G₀W₀ from r²SCAN, on HSE06's structure": 2.18}, "valence_band_from_the_vacuum_eV": {"HSE06": -5.72, "screened hybrid": -5.99, "r²SCAN+rVV10": -5.58, "rev-vdW-DF2": -5.53, "r²SCAN+rVV10 with spin–orbit coupling": -5.48}, "static_screening_length_in_r²SCAN+rVV10_Å": 49.5, "carriers_trapped_by_the_perfect_sheet": {"about": "In the same cells and methods, the sheet with no defect was searched for a pair of holes or of electrons that traps itself, from joined atoms and broken bonds, and in HSE06 for a single carrier, from a few distortions. A positive depth means that they are lower trapped than in the band, and a negative one that the state is metastable. No barrier to trapping was calculated, and none of this was checked against a measurement.", "states": [{"carriers": "an electron", "structure_in_HSE06": "No bond is made or broken. The largest moment is 0.53 μB, on Mo.", "transition": "(0/-1)", "below_the_conduction_band_eV": {"HSE06": -0.29, "screened hybrid": -0.07}}]}, "formation_energy_eV_per_formula_unit": {"HSE06": -2.31, "r²SCAN+rVV10": -2.05, "rev-vdW-DF2": -1.85}}, "formation_energy_when_neutral_eV": {"from bcc Ta, O₂ gas, bcc Mo and solid Se (P3_121)": {"HSE06": -1.94, "r²SCAN+rVV10": -2.26, "rev-vdW-DF2": -2.17}, "on the two limits": "They are lower bounds, since a guest's own compounds with the host's elements may form first, which can raise them by several eV.", "Mo-rich, with Ta from bcc Ta and O from O₂ gas": {"HSE06": -3.09, "r²SCAN+rVV10": -3.28, "rev-vdW-DF2": -3.1}, "Se-rich, with Ta from bcc Ta and O from O₂ gas": {"HSE06": -4.25, "r²SCAN+rVV10": -4.3, "rev-vdW-DF2": -4.02}}, "energy_to_part_it_into_its_two_neutral_defects_eV": {"HSE06": 0.45, "r²SCAN+rVV10": 0.41, "rev-vdW-DF2": 0.33}, "charge_with_the_Fermi_level_at_mid_gap": {"HSE06": "-1", "screened hybrid": "-1", "r²SCAN+rVV10": "-1", "rev-vdW-DF2": "-1"}, "charges_stable_within_the_gap": {"HSE06": [0, -1], "screened hybrid": [1, 0, -1]}, "charge_transition_levels": [{"transition": "(+1/0)", "caution": "Some of these results are doubtful; see the notes after them.", "from_the_vacuum_eV": {"HSE06": -6.01, "screened hybrid": -5.98, "r²SCAN+rVV10": -5.89, "rev-vdW-DF2": -5.81, "r²SCAN+rVV10 with spin–orbit coupling": -5.8}, "above_the_valence_band_eV": {"HSE06": -0.29, "screened hybrid": 0.0, "r²SCAN+rVV10": -0.31, "rev-vdW-DF2": -0.27, "r²SCAN+rVV10 with spin–orbit coupling": -0.32}, "below_the_conduction_band_eV": {"HSE06": 2.26, "screened hybrid": 2.43, "r²SCAN+rVV10": 1.88, "rev-vdW-DF2": 1.77, "r²SCAN+rVV10 with spin–orbit coupling": 1.79}, "notes_on_the_results": {"caution": ["At the charge +1 the carrier is lower when spread over the cell in HSE06 and r²SCAN+rVV10, where a higher state that holds it is counted."]}}, {"transition": "(0/-1)", "from_the_vacuum_eV": {"HSE06": -5.04, "screened hybrid": -5.05, "r²SCAN+rVV10": -5.03, "rev-vdW-DF2": -5.08, "r²SCAN+rVV10 with spin–orbit coupling": -5.02}, "above_the_valence_band_eV": {"HSE06": 0.68, "screened hybrid": 0.94, "r²SCAN+rVV10": 0.55, "rev-vdW-DF2": 0.46, "r²SCAN+rVV10 with spin–orbit coupling": 0.46}, "below_the_conduction_band_eV": {"HSE06": 1.3, "screened hybrid": 1.5, "r²SCAN+rVV10": 1.02, "rev-vdW-DF2": 1.04, "r²SCAN+rVV10 with spin–orbit coupling": 1.0}}], "agreement_of_the_methods": "HSE06, r²SCAN+rVV10 and rev-vdW-DF2 agree on the sign of the formation energy from the elements, and span 0.32 eV, or 14% of the largest. HSE06, screened hybrid, r²SCAN+rVV10 and rev-vdW-DF2 agree on its charge at mid-gap. From the vacuum, the 4 functionals' (+1/0) levels span 0.20 eV, or 10% of HSE06's gap. From the vacuum, the 4 functionals' (0/-1) levels span 0.05 eV, or 3% of HSE06's gap.", "states": [{"charge": 1, "method": "HSE06", "net_spin_μB": 0, "structure": "One Ta lies 0.21 Å sideways from a site of Mo, with 1 O at 1.95 Å, 5 Se at 2.56, 2.59 (×2) and 2.61 (×2) Å and 6 Mo at 3.04 (×2), 3.30 (×2) and 3.54 (×2) Å. One O lies 0.67 Å inwards from a site of Se, with 1 Ta at 1.95 Å and 2 Mo at 2.08 Å. The two sites are 2.52 Å apart. The Ta and the O are 1.96 Å apart.", "Bader_charges_e": ["Ta +1.89", "O -1.16"], "one_electron_levels_in_the_gap_eV": {"HSE06": ["0.31: empty, 60% on Mo, 31% on Se, 7% on Ta"], "r²SCAN+rVV10 with spin–orbit coupling": ["0.06 (×2): empty"]}, "charge_correction_eV": 0.7, "nearest_atoms": ["Ta 0.00 -0.86 -0.04", "O 0.00 0.86 0.90", "Mo -1.58 1.74 -0.14", "Mo 1.58 1.74 -0.14", "Se 1.65 -1.99 1.60", "Se -1.65 -1.99 1.60", "Se -1.67 -2.04 -1.66", "Se 1.67 -2.04 -1.66", "Se 0.00 0.85 -1.95", "Se 3.19 0.86 1.59", "Se -3.19 0.86 1.59", "Se 1.60 3.60 1.57", "Se -1.60 3.60 1.57", "Mo -3.29 -1.03 -0.04", "Mo 3.29 -1.03 -0.04", "Mo -1.72 -3.95 0.00", "Mo 1.72 -3.95 0.00", "Mo 0.00 4.60 -0.07"]}, {"charge": 0, "method": "HSE06", "net_spin_μB": 1, "structure": "One Ta lies 0.19 Å sideways from a site of Mo, with 1 O at 1.98 Å, 5 Se at 2.58 (×3) and 2.59 (×2) Å and 6 Mo at 3.06 (×2), 3.29 (×2) and 3.49 (×2) Å. One O lies 0.69 Å inwards from a site of Se, with 1 Ta at 1.98 Å and 2 Mo at 2.07 Å. The two sites are 2.51 Å apart. The Ta and the O are 1.99 Å apart.", "largest_moments_μB": ["Mo 0.39", "Mo 0.39", "Ta 0.09"], "Bader_charges_e": ["Ta +1.88", "O -1.17"], "one_electron_levels_in_the_gap_eV": {"HSE06": ["1.82: up, empty, 77% on Mo, 22% on Se", "0.69: down, empty, 58% on Mo, 30% on Se, 10% on Ta"], "r²SCAN+rVV10 with spin–orbit coupling": ["0.23: empty"]}, "nearest_atoms": ["Ta 0.00 -0.87 -0.07", "O 0.00 0.87 0.89", "Mo -1.57 1.76 -0.14", "Mo 1.57 1.76 -0.14", "Se 1.64 -1.96 1.61", "Se -1.64 -1.96 1.61", "Se -1.66 -2.02 -1.68", "Se 1.66 -2.02 -1.68", "Se 0.00 0.88 -1.95", "Se 3.19 0.87 1.58", "Se -3.19 0.87 1.58", "Se 1.60 3.61 1.57", "Se -1.60 3.61 1.57", "Mo 3.29 -1.02 -0.05", "Mo -3.29 -1.02 -0.05", "Mo 1.69 -3.92 -0.01", "Mo -1.69 -3.92 -0.01", "Mo 0.00 4.62 -0.07"]}, {"charge": -1, "method": "HSE06", "net_spin_μB": 0, "structure": "One Ta lies 0.13 Å sideways from a site of Mo, with 1 O at 2.03 Å, 5 Se at 2.56 (×4) and 2.58 Å and 6 Mo at 3.10 (×2), 3.29 (×2) and 3.40 (×2) Å. One O lies 0.69 Å inwards from a site of Se, with 1 Ta at 2.03 Å and 2 Mo at 2.06 Å. The two sites are 2.51 Å apart. The Ta and the O are 2.04 Å apart.", "Bader_charges_e": ["Ta +1.85", "O -1.17"], "one_electron_levels_in_the_gap_eV": {"HSE06": ["0.02: filled, 61% on Mo, 28% on Se, 7% on Ta", "0.11: filled, 63% on Mo, 28% on Se, 7% on Ta"], "r²SCAN+rVV10 with spin–orbit coupling": ["0.05 (×2): filled", "0.11 (×2): filled"]}, "charge_correction_eV": 0.73, "nearest_atoms": ["Ta 0.00 -0.89 -0.11", "O 0.00 0.89 0.88", "Mo 1.55 1.79 -0.14", "Mo -1.55 1.79 -0.14", "Se 1.62 -1.91 1.61", "Se -1.62 -1.91 1.61", "Se 1.66 -1.99 -1.72", "Se -1.66 -1.99 -1.72", "Se 0.00 0.92 -1.95", "Se -3.18 0.89 1.57", "Se 3.18 0.89 1.57", "Se -1.60 3.64 1.58", "Se 1.60 3.64 1.58", "Mo 1.64 -3.87 -0.02", "Mo -3.29 -1.00 -0.06", "Mo -1.64 -3.87 -0.02", "Mo 3.28 -1.00 -0.06", "Mo 0.00 4.65 -0.06"]}], "run_times": ["r²SCAN+rVV10 single point in our DFT code (48 atoms): 16 s on 4 vCPUs (AMD EPYC).", "r²SCAN+rVV10 rough relaxations of the search, up to eight in turn, in our DFT code, 15 runs (48 atoms): 52 to 2,779 s each on 4 vCPUs (AMD EPYC, AMD EPYC 9755).", "relaxations with a learned potential, and not DFT (48 atoms): 7 s on one shared H100.", "r²SCAN+rVV10 single point in our DFT code, 5 runs (108 atoms): 47 to 169 s each on 16 vCPUs (AMD EPYC, AMD EPYC 9755).", "r²SCAN+rVV10 relaxation in our DFT code, 7 runs (108 atoms): 143 to 591 s each on 16 vCPUs (AMD EPYC 9755, Intel Xeon Platinum 8488C).", "HSE06 single point in our DFT code (108 atoms): 20 s on one H200.", "HSE06 relaxation in our DFT code, 4 runs (108 atoms): 15 to 24 s each on one H100.", "HSE06 search for a lower electronic state in our DFT code, 3 runs (108 atoms): 59 to 164 s each on one H100.", "r²SCAN+rVV10 search for a lower electronic state in our DFT code, 3 runs (108 atoms): 653 to 1,652 s each on 16 vCPUs (AMD EPYC 9755, Intel Xeon 6975P-C).", "screened hybrid single point in our DFT code (108 atoms): 43 s on one H200.", "screened hybrid single point with a search for a lower electronic state in our DFT code, 3 runs (108 atoms): 61 to 141 s each on one H100.", "rev-vdW-DF2 single point in our DFT code (108 atoms): 37 s on 16 vCPUs (AMD EPYC).", "rev-vdW-DF2 relaxation with a search for a lower electronic state in our DFT code, 3 runs (108 atoms): 177 to 445 s each on 16 vCPUs (AMD EPYC 9755, Intel Xeon 6975P-C).", "r²SCAN+rVV10 spin–orbit single point in our DFT code (108 atoms): 20 s on one H200.", "r²SCAN+rVV10 spin–orbit single point with a search for a lower electronic state in our DFT code, 3 runs (108 atoms): 25 to 54 s each on one H100."]}